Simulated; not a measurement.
{"formula": "Fe3Ge2", "space_group": "R-3m", "property": "surface energy and work function", "of": {"face": "(0 1 -1 2)", "termination": "Fe, with Ge at 0.08 Å beneath it as cut"}, "method": {"name": "r²SCAN on a slab", "program": "dft", "known_error": "In our r²SCAN tests on four faces of Fe and Ni, work functions were 0.25 to 1.0 eV too low, and Fe's mean surface energy matched measurement; other magnets' are untested."}, "notes": ["The slab was started in the crystal's magnetic order, and no other was tried at the face.", "The surface stress is rough: in our test on one face of a metal, it went from 0.8 to 1.9 N/m with the mesh and the thickness.", "The moments are sizes, for each element's outermost atoms, however deep those lie. Each is within a sphere whose radius is about 0.4 of its atom's shortest bond, so a change in that bond at the face changes the value by that alone.", "The cut breaks 17.2 Fe–Fe (2.48 to 2.70 Å) and 17.2 Fe–Ge (2.50 to 2.51 Å) bonds per nm², for the two new faces together.", "The slab is bare and stoichiometric. A learned potential (PET-OMat) chose its cut and starting positions, from which r²SCAN relaxed it. A reconstruction may have been missed, and no other thickness was tried.", "The remaining notes are on the crystal's structure and ground state.", "r²SCAN puts the magnetic metals Cr, Fe and Co too low in energy beside many of their compounds, so one that has been made can seem unstable, most of all where that element is among its competing phases.", "r²SCAN can give a metal moments that are too large, or that the real one lacks, and can choose the wrong order."], "structure": {"cell": {"a": 5.009, "c": 19.053}, "sites": [["Fe", "18h", 0.1649, 0.8351, 0.4398], ["Ge", "6c", 0, 0, 0.1153], ["Ge", "6c", 0, 0, 0.3325]], "relaxed_in": "r²SCAN", "starting_structure": "a guess, made by putting other elements into another crystal's structure, and relaxing or resizing it with learned potentials", "slab": {"atoms": 60, "thickness_A": 11.8, "surface_cell": {"a": 5.01, "b": 13.96, "gamma": 90.0}}}, "values": {"surface_energy_J_per_m2": 1.45, "work_function_eV": 4.61, "tensile_surface_stress_averaged_over_directions_N_per_m": 0.7, "outer_atoms_move_out_from_slab_middle_A": {"Fe": -0.03}, "moment_within_spheres_of_topmost_atoms_μB": {"Fe": 2.79}, "their_moment_within_spheres_in_the_crystal_μB": {"Fe": 2.46}}, "ground_state": {"method": "r²SCAN", "program": "dft", "energy_above_hull_meV_per_atom": 24, "magnetic_order": "antiferromagnetic"}, "run_times": {"this_property": ["The learned potential PET-OMat, first guess at the structure, which DFT may not use (20 atoms): 7 s on 4 vCPUs (AMD EPYC).", "The learned potential PET-OMat, screening and relaxations of candidate slabs, 3 runs (at most 96 atoms): from 45 s (1 face) to 1.9 min (7 faces) on 16 vCPUs (AMD EPYC), summing to 3.5 min.", "r²SCAN relaxation in a fixed cell, 3 runs (spin-polarised, cell with vacuum): from 35 s (20 atoms, 64 k-points, 4 steps) to 3.5 min (60 atoms, 24 k-points, 5 steps) on 16 vCPUs (AMD EPYC), summing to 6.5 min.", "r²SCAN single point, 6 runs (spin-polarised): from 16 s (20 atoms, 121 k-points, cell with vacuum) to 2.7 min (60 atoms, 44 k-points, cell with vacuum) on 16 vCPUs (AMD EPYC), summing to 9.0 min.", "Together these used 5.1 vCPU-hours.", "These runs were for 3 cuts of its faces together."]}}